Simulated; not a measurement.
{"formula": "La3CoBi", "space_group": "Pnma", "property": "electric field gradients and quadrupole couplings", "method": {"name": "r²SCAN+rVV10", "program": "dft", "known_error": "In our tests on 74 crystals, none a known magnet or with a U, 83 quadrupole couplings lay typically 10% from the measured ones, but small ones can be far off, and in four salts with nearly degenerate d orbitals Fe's Mössbauer splittings were mostly 1.6 to 3 times too large."}, "notes": ["The gradients are for atoms at rest. Vzz is the tensor's principal value of largest size. A coupling is the size of eQVzz/h, for the isotope's tabulated quadrupole moment Q (Stone, IAEA, INDC(NDS)-0833, 2021, and for Bi arXiv:2503.19488). A site's number counts its element's sites in the structure's order. The gradients are calculated with harder PAW data than usual, which can change the gradients at elements other than Bi by about a tenth.", "Spin–orbit coupling is left out, which can move the gradients at and beside Bi. In our tests it moved some heavy elements' by next to nothing, and Bi's in Bi₂Se₃ by over half.", "At La1, La2, La3 and Co, a coarser mesh of k-points may change the gradient by up to a quarter, or by 0.04 × 10²¹ V/m² where it is small.", "The gradients are those of the magnetic state, whose order, uneven filling of the orbitals or slight distortion can give a site a gradient or an asymmetry that the structure's symmetry forbids. Where it makes a site's atoms differ, the largest is given. An NQR line leaves out the hyperfine field of that order, which would split it.", "The remaining notes are on the crystal's structure and ground state.", "r²SCAN puts the magnetic metals Cr, Fe and Co too low in energy beside many of their compounds, so one that has been made can seem unstable, most of all where that element is among its competing phases."], "caution": "The crystal's structure or ground state is in some doubt; see the notes after the results.", "values": {"sites": {"La1": {"Vzz_1e21_V_per_m2": -3.42, "asymmetry": 0.44, "isotope": "139La", "quadrupole_coupling_size_MHz": 17.1, "highest_NQR_line_MHz": 3.58}, "La2": {"Vzz_1e21_V_per_m2": 12.1, "asymmetry": 0.43, "isotope": "139La", "quadrupole_coupling_size_MHz": 60.5, "highest_NQR_line_MHz": 12.7}, "La3": {"Vzz_1e21_V_per_m2": 20.9, "asymmetry": 0.02, "isotope": "139La", "quadrupole_coupling_size_MHz": 104, "highest_NQR_line_MHz": 22.3}, "Co": {"Vzz_1e21_V_per_m2": 13.9, "asymmetry": 0.29, "isotope": "59Co", "quadrupole_coupling_size_MHz": 141, "highest_NQR_line_MHz": 30.1}, "Bi": {"Vzz_1e21_V_per_m2": -7.62, "asymmetry": 0.36, "Vzz_axis": "at 27° to its shortest bond (to La)", "isotope": "209Bi", "quadrupole_coupling_size_MHz": 77.8, "highest_NQR_line_MHz": 12.8}}}, "structure": {"cell": {"a": 8.477, "b": 4.696, "c": 15.124}, "sites": [["La", "4c", 0.0388, 0.25, 0.0934], ["La", "4c", 0.1452, 0.25, 0.505], ["La", "4c", 0.286, 0.25, 0.7973], ["Co", "4c", 0.175, 0.25, 0.9367], ["Bi", "4c", 0.4217, 0.25, 0.1805]], "relaxed_in": "r²SCAN+rVV10", "starting_structure": "a guess, made by putting other elements into another crystal's structure, and relaxing or resizing it with learned potentials"}, "ground_state": {"method": "r²SCAN+rVV10", "program": "dft", "energy_above_hull_meV_per_atom": 1, "magnetic_order": "antiferromagnetic", "kind_of_order_is_decided_in_this_method": false}, "notes_on_the_results": {"notes": ["By Löwdin's projections, Bi's p orbital along the axis of Vzz holds 1.28 electrons, and the two across it 1.28 each on average. These counts move charge from anions to cations, so they compare only between sites with like neighbours, and to about 0.03 electron. In our tests an imbalance of under 0.2 electron followed the gradient poorly.", "The remaining notes are on the crystal's structure and ground state.", "The magnetic order is undecided, since the lowest states are too close to rank with confidence. Only some starts reach its moments, and DFT often gives such a metal moments that the real one lacks, so this one's may not be real."]}, "run_times": {"this_property": ["r²SCAN+rVV10 single point with electric field gradients, 2 runs (40 atoms, spin-polarised, 800 eV cutoff): 22 min (60 k-points) and 59 min (108 k-points) on 32 vCPUs (AMD EPYC).", "r²SCAN+rVV10 single point (40 atoms, 96 k-points, spin-polarised): 34 min on 16 vCPUs (AMD EPYC).", "Together these used 52 vCPU-hours."]}}